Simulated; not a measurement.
{"formula": "CuMgF5", "space_group": "C2/c", "property": "vacancy", "of": {"defect": "F vacancy", "site": ["F", "8f", 0.0209, 0.3053, 0.9652], "charge": 0}, "method": {"name": "r²SCAN supercell, relaxed in a fixed cell", "program": "dft", "known_error": "In 25 pure metals the vacancy's energy was 0.3 eV from the measured one on average and up to 1.1 eV off, and five vacancies other than O's in compounds with a gap were 0.2 to 1.1 eV too low; no alloy or metallic compound was checked, and of magnetic compounds only two oxides, whose O vacancies were 0.3 and 0.9 eV too high."}, "notes": ["It is in an antiferromagnetic supercell of 84 atoms that repeats every 10.2 Å.", "In the compound the chemical potential of F is at most its element's, and wherever it is lower, the vacancy costs less by as much.", "Only the neutral defect was calculated, though in a crystal with a gap a charged one may cost less.", "An element's sites are numbered in the order in which the structure lists them.", "The remaining notes are on the crystal's structure and ground state.", "r²SCAN can choose the wrong magnetic order, or give one to a crystal that really has none."], "caution": "The crystal's structure or ground state is in some doubt; see the notes after the results.", "values": {"formation_energy_with_its_atom_put_in_its_element_eV": 1.87, "the_same_with_no_atom_moved_eV": 2.93, "element_as": "F₂ molecules", "change_of_net_moment_muB": 0.9}, "structure": {"cell": {"a": 8.3, "b": 6.04, "c": 7.161, "beta": 115.47}, "sites": [["Cu", "4a", 0, 0, 0], ["Mg", "4e", 0, 0.4666, 0.25], ["F", "4e", 0, 0.1008, 0.25], ["F", "8f", 0.0209, 0.3053, 0.9652], ["F", "8f", 0.2448, 0.0388, 0.6322]], "relaxed_in": "r²SCAN", "starting_structure": "a calculated one from the Materials Project"}, "ground_state": {"method": "r²SCAN", "program": "dft", "energy_above_hull_meV_per_atom": 57, "magnetic_order": "antiferromagnetic"}, "notes_on_the_results": {"notes": ["Of the sites that DFT relaxed, the cheapest is F2.", "Relaxing moves the nearest atoms: 1 Cu by 0.05 Å outwards; 1 Mg by 0.34 Å outwards. The distances that shorten by 0.4 Å or more, to under 3.6 Å, are 1 F–Mg from 3.68 to 3.26 Å, 1 F–F from 4.01 to 3.44 Å and 1 F–F from 3.96 to 3.56 Å.", "The crystal's gap in r²SCAN is 1.63 eV, and the vacancy leaves 4.0 electrons in it, about 0.5 eV above the valence band, and 1.0 electrons in levels about 0.2 eV under the conduction band. Further filled levels lie up to about 0.3 eV above the valence band. In so small a cell, the vacancy's energy can lie 0.5 eV from a lone one's.", "A learned potential (PET-OMat) finds the crystal itself ready to distort, which may be its own error, so DFT started from the undistorted crystal. Other minima weren't looked for, and one may be lower. Also relaxed: another F2, at the same energy (its largest move is Mg's 0.35 Å and its highest filled level lies about 1.4 eV above the valence band); F3, 0.24 eV higher (its largest move is F's 0.43 Å and its highest filled level lies about 1.5 eV above the valence band); another F3, 0.25 eV higher (its largest move is F's 0.39 Å and its highest filled level lies about 1.5 eV above the valence band); F1, 0.37 eV higher.", "The remaining notes are on the crystal's structure and ground state.", "In its magnetic order, a distortion shifts atoms by up to 0.01 Å, which is averaged out in the structure that is given.", "Without a U, the gap in r²SCAN of a compound with moments on an open d shell can be several times too narrow."]}, "run_times": {"this_property": ["The learned potential PET-OMat, relaxations of a supercell with a vacancy (83 atoms, 5 defect positions): 3.0 min on 16 vCPUs (AMD EPYC).", "r²SCAN relaxation in a fixed cell, 6 runs (8 k-points, spin-polarised): from 54 s (84 atoms, 5 steps) to 2.3 min (83 atoms, 9 steps) on 16 vCPUs (AMD EPYC), summing to 10 min.", "r²SCAN single point, 11 runs (spin-polarised): from 8 s (28 atoms, 24 k-points) to 2.6 min (83 atoms, 3×3×3 k-mesh) on 16 vCPUs (AMD EPYC), summing to 13 min.", "Together these used 7.1 vCPU-hours.", "Its runs, timed or not, include those on the perfect crystal, but not any shared ones behind its element's energy."]}}